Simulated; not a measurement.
{"formula": "Li3Ce3MnSe8", "space_group": "R-3m", "property": "orbital make-up of the electronic states", "method": {"name": "r²SCAN, with Löwdin's projections of the states", "program": "our DFT code", "known_error": "In our tests on 61 crystals, our DFT code and VASP agreed within 0.05 eV on a centre and 1 point on a share nine times in ten, but another choice of orbitals often changes a share by 10 to 60% of itself, and typically moves a centre by 0.1 eV, or by 0.3 for an early metal's d and 0.7 for a metal's p."}, "notes": ["Our DFT code projects the states on free atoms' orbitals, made orthogonal by Löwdin's method, and our own script averages over energy, so counts and shares are approximate.", "A shell's centre is the mean energy of the middle 80% of its filled states, over all its element's atoms, and its marks are the means around their 10% and 90% points. Its count includes its share of the bonds, so a formally empty shell has one too.", "Energies are from the Fermi level, and states are counted down to −12 eV, or −17 for Ce 5d and Se 4p. A shell may have gaps between its marks, so its centre is a mean and needn't be a level. Weight in a distant band can pull a mark far out, and the centre too.", "Densities of states are of both spins, and are converged to about 5%, except beside narrow peaks and in dips. Those at the Fermi level are averaged over about 0.1 eV, so beside a steep edge they take in its tail.", "The rest of the states lies in shells that aren't named, such as most elements' outer s, or in no orbital, as between the atoms. Most metals' empty p shells aren't projected on, so their neighbours' counts and shares take in part of that weight.", "The d shell of Ce is wide enough to take in part of the neighbours' states, so its weight in the filled states and at the Fermi level can be too high.", "These states are calculated without spin–orbit coupling, which would split Ce 4f and Se 4p.", "The remaining notes are on the crystal's structure and ground state.", "r²SCAN leaves the 4f electron of trivalent Ce at the Fermi level, which can make an insulator a metal. A partly filled 4f shell has several states in r²SCAN, and a calculation can end in one that is up to 0.1 eV per atom above the lowest.", "Without a U, r²SCAN can turn an insulating sulfide or selenide with moments into a metal, as r²SCAN did GaV₄S₈ in our tests, though most such metals had no gap in HSE06 either.", "r²SCAN can give a metal moments that are too large, or that the real one lacks, and can choose the wrong order."], "caution": "The crystal's structure or ground state is in some doubt; see the notes after the results.", "values": {"filled_shells": {"Ce 5d": {"electrons_per_atom": 1.9, "centre_eV": null, "lower_mark_eV": null, "upper_mark_eV": -1.6}, "Ce 4f": {"electrons_per_atom": 1.1, "centre_eV": -0.54, "lower_mark_eV": -2.0, "upper_mark_eV": 0.0}, "Mn 3d": {"electrons_per_atom": 5.3, "centre_eV": -3.34, "lower_mark_eV": -4.0, "upper_mark_eV": -1.7}, "Se 4p": {"electrons_per_atom": 4.7, "centre_eV": -2.38, "lower_mark_eV": -3.8, "upper_mark_eV": -1.2}}, "states_at_the_fermi_level_per_eV_per_atom": 1.04, "mean_states_per_eV_per_atom_in_ranges_from_the_fermi_level": {"−1.5 to 0 eV": 0.52, "−0.3 to 0 eV": 0.59, "0 to 0.3 eV": 0.43, "0 to 1.5 eV": 1.2}, "shares_at_the_fermi_level_percent": {"Ce 4f": 85, "Se 4p": 10, "Mn 3d": 3, "Ce 5d": 1, "the rest": 1}, "states_at_the_fermi_level_per_eV_per_atom_of_its_element": {"Ce 5d": 0.058, "Ce 4f": 4.41, "Mn 3d": 0.54, "Se 4p": 0.2}}, "structure": {"cell": {"a": 8.25, "c": 19.183}, "sites": [["Li", "9d", 0.5, 0, 0.5], ["Ce", "9e", 0.5, 0, 0], ["Mn", "3a", 0, 0, 0], ["Se", "6c", 0, 0, 0.2464], ["Se", "18h", 0.1528, 0.8472, 0.0805]], "relaxed_in": "r²SCAN", "starting_structure": "a calculated one from the Alexandria database"}, "ground_state": {"method": "r²SCAN", "program": "our DFT code", "energy_above_hull_meV_per_atom": 56, "magnetic_order": "ferromagnetic"}, "notes_on_the_results": {"notes": ["Part of Ce 5d lies far down, among the s bands, which pull its lower mark down to −11.6 eV, and can pull its centre too, which comes out at −3.58 eV, so neither is given as a value.", "Within 1.5 eV of the Fermi level the density of states, per eV and atom and averaged over about 0.1 eV, is highest (5.40) at +1.45 eV. Unaveraged, it is under 0.002, as in a gap or a very light band, from about +0.43 to +0.73 eV.", "The remaining notes are on the crystal's structure and ground state.", "The Mn ions lie on a symmetry axis and, by a rough count from the net moment, may have their d level partly filled. Uniform strains that split it led to no clearly lower state, but no run started from a Jahn–Teller distortion that alternates from ion to ion. So r²SCAN could have missed a gap that needs such a distortion, or an order of the orbitals or charges.", "The ground state's Fermi level lies about 0.4 eV below a gap of about 0.3 eV, with 2 holes between them for every 15 atoms."]}, "run_times": {"this_property": ["Our DFT code, r²SCAN single point with density of states (15 atoms, 6×6×6 k-mesh, 10×10×10 k-mesh for the density of states, spin-polarised): 6.2 min on 16 vCPUs (Intel Xeon)."]}}